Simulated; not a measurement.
{"formula": "As2TeSe2", "space_group": "C2/m", "property": "Seebeck coefficient against doping and temperature", "of": {"carriers": "electrons"}, "method": {"name": "Boltzmann equation at a constant relaxation time, on r²SCAN's bands with spin–orbit coupling and without rVV10", "program": "The DFT code and BoltzTraP2 26.3.1", "known_error": "In our tests on 18 doped crystals with gaps under 1 eV in r²SCAN, it missed 76 measured coefficients by 24 μV/K in the median, and nine in ten by under 100. Our checks add no k-points between the lines that a note describes, so a value can occasionally be off by several times what they show, above all where many bands cross near an edge, as in a supercell."}, "notes": ["Each mass is that of one parabolic band with as many electrons and the same conductivity or Seebeck coefficient. Those are of the electrons alone, and count the undoped crystal's own among them.", "While one sign of carrier conducts, the coefficient depends on how the relaxation time changes with energy, and not on its length. The second set of values has scattering in proportion to the density of states, which in doped crystals missed measurements by more, nearly always falling short, and sometimes had the wrong sign.", "Doping only moves the Fermi level in the static crystal's bands, which is crude at 10²¹ per cm³. Phonon drag and polarons are left out, and whether the crystal can be so doped or so heated isn't calculated.", "The remaining notes are on the crystal's structure and ground state.", "Without spin–orbit coupling, a narrow gap in r²SCAN+rVV10 of a compound of Sb, Te, Hg or Tl can be too wide as well as too narrow."], "caution": "Some of these results are doubtful; see the notes after them.", "structure": {"cell": {"a": 14.327, "b": 3.842, "c": 9.507, "beta": 94.86}, "sites": [["As", "4i", 0.1178, 0, 0.4333], ["As", "4i", 0.2952, 0, 0.8632], ["Te", "4i", 0.4738, 0, 0.7213], ["Se", "4i", 0.1373, 0, 0.9653], ["Se", "4i", 0.2662, 0, 0.3298]], "relaxed_in": "r²SCAN+rVV10", "starting_structure": "a calculated one, made by putting other elements into a structure from the Materials Project or the Crystallography Open Database and relaxing it with the learned potential PET-OMat"}, "values": {"net_doping_per_cm3": [1e+18, 1e+19, 1e+20, 1e+21], "seebeck_coefficient_microvolt_per_K": {"300 K": [-404, -211, -66, -41], "600 K": [-490, -299, -130, -74], "900 K": [-334, -356, -192, -103]}, "seebeck_coefficient_with_scattering_by_density_of_states_microvolt_per_K": {"300 K": [-366, -173, -23, 15], "600 K": [-437, -242, -65, 18], "900 K": [-378, -287, -106, 9]}, "seebeck_coefficient_by_axis_microvolt_per_K": {"best conducting": {"300 K": [-405, -213, -68, -20], "600 K": [-492, -298, -126, -46], "900 K": [-392, -350, -176, -73]}, "second": {"300 K": [-399, -205, -53, -58], "600 K": [-476, -286, -119, -98], "900 K": [-298, -348, -197, -127]}, "third": {"300 K": [-450, -260, -143, -68], "600 K": [-591, -433, -252, -112], "900 K": [-61, -456, -309, -146]}}, "conductivity_over_relaxation_time_1e18_per_ohm_m_s": {"300 K": [0.14, 1.3, 11, 55], "600 K": [0.12, 1.1, 9.6, 53], "900 K": [0.27, 0.97, 8.2, 51]}, "conductivity_over_relaxation_time_by_axis_1e18_per_ohm_m_s": {"best conducting": {"300 K": [0.27, 2.6, 22, 81], "600 K": [0.23, 2.3, 19, 79], "900 K": [0.5, 1.9, 16, 75]}, "second": {"300 K": [0.13, 1.3, 9.1, 60], "600 K": [0.1, 1.0, 7.8, 58], "900 K": [0.24, 0.83, 6.8, 54]}, "third": {"300 K": [0.0059, 0.062, 0.98, 24], "600 K": [0.01, 0.1, 1.5, 24], "900 K": [0.073, 0.18, 2.0, 23]}}, "undoped_seebeck_coefficient_microvolt_per_K": {"300 K": -518, "600 K": -369, "900 K": -276}, "undoped_seebeck_coefficient_with_scattering_by_density_of_states_microvolt_per_K": {"300 K": null, "600 K": -539, "900 K": -380}, "undoped_seebeck_coefficient_by_axis_microvolt_per_K": {"best conducting": {"300 K": -922, "600 K": -517, "900 K": -364}, "second": {"300 K": null, "600 K": -272, "900 K": -228}, "third": {"300 K": 970, "600 K": 369, "900 K": 85}}, "undoped_conductivity_over_relaxation_time_1e18_per_ohm_m_s": {"300 K": 7.1e-06, "600 K": 0.014, "900 K": 0.23}, "undoped_conductivity_over_relaxation_time_by_axis_1e18_per_ohm_m_s": {"best conducting": {"300 K": 1.2e-05, "600 K": 0.026, "900 K": 0.41}, "second": {"300 K": 8.3e-06, "600 K": 0.014, "900 K": 0.21}, "third": {"300 K": 1.4e-06, "600 K": 0.0033, "900 K": 0.072}}, "undoped_carriers_of_each_sign_per_cm3": {"300 K": 37000000000000.0, "600 K": 9.8e+16, "900 K": 2e+18}, "fermi_level_above_the_conduction_band_bottom_eV": {"300 K": [-0.06, 0.01, 0.13, 0.42], "600 K": [-0.18, -0.05, 0.11, 0.4], "900 K": [-0.25, -0.14, 0.06, 0.37]}, "conductivity_mass_in_electron_masses": {"300 K": [0.21, 0.21, 0.26, 0.51], "600 K": [0.25, 0.25, 0.29, 0.53], "900 K": [0.3, 0.3, 0.34, 0.56]}, "seebeck_mass_in_electron_masses": {"300 K": [0.5, 0.49, 0.49, 1.4], "600 K": [0.5, 0.51, 0.54, 1.3], "900 K": [0.58, 0.59, 0.65, 1.2]}, "highest_power_factor_over_relaxation_time_1e10_W_per_m_K2_s": {"300 K": 9.1, "600 K": 29, "900 K": 54}, "doping_at_that_power_factor_per_cm3": {"300 K": 1e+21, "600 K": 1e+21, "900 K": 1e+21}, "seebeck_coefficient_at_that_power_factor_microvolt_per_K": {"300 K": -41, "600 K": -74, "900 K": -103}, "with_a_coefficient_of_at_least_100_microvolt_per_K": {"highest_power_factor_over_relaxation_time_1e10_W_per_m_K2_s": {"300 K": 6.4, "600 K": 16}, "doping_at_that_power_factor_per_cm3": {"300 K": 2e+19, "600 K": 9e+19}, "seebeck_coefficient_at_that_power_factor_microvolt_per_K": {"300 K": -152, "600 K": -137}}, "gap_of_these_bands_eV": 0.67}, "ground_state": {"method": "r²SCAN+rVV10", "program": "dft", "energy_above_hull_meV_per_atom": 2, "magnetic_order": "none"}, "notes_on_the_results": {"notes": ["The undoped crystal's own electrons and holes change the coefficient by 10 μV/K or more up to 10¹⁹ per cm³ at 900 K, and the second set's often at heavier doping and lower temperature too. Those values hang on the gap, and on giving electrons and holes the same relaxation time. r²SCAN usually makes a gap too narrow. HSE06 gives these bands a gap of 0.91 eV.", "The bands have a gap of 0.67 eV, against a gap of 0.73 eV without spin–orbit coupling.", "Within 0.3 eV of their bottom, the conduction bands have minima at the zone-boundary point k = (1, 0, −0.5) (one valley). Here k is in the reciprocal axes of the conventional cell. Valleys with a barrier of under 15 meV between them count as one. Where two bands cross, the interpolation can make the crossing look like a valley.", "The sums count the calculated bands' states within 1.2 eV of the band edges, with BoltzTraP2's limit on the Fermi function's argument (fd._FD_XMAX) set to 60. For the second set, our script finds the mean squared velocity at each energy in bins of 0.005 meV, on up to eight randomly shifted k-meshes.", "BoltzTraP2 interpolated the bands from 2,469 k-points that symmetry leaves distinct, and misses further points near the edges by about 1 meV. The crystal's lattice planes lie up to 9.5 Å apart, so each k-point near a band edge was put on a line of 12 across the zone, at right angles to those planes. As a check, the sums were repeated with lines of half as many, and with a Fourier series that is smoother from one line to the next, each time with other random shifts. That changes the given tables of Seebeck coefficients and conductivities by 3% or less, with a coefficient's size taken as at least 86 μV/K and at most 500. Any that it changes by over 5%, or doesn't give, is null, as is an axis's coefficient wherever its conductivity is. So is any mass or power factor that rests on one, or itself changes by over 10%, or whose best doping isn't settled.", "The undoped values hang on the gap, and the coefficient above all on the assumption that electrons and holes have the same relaxation time. At 300 and 600 K they hold only for a perfect crystal, since a real one's defects can outnumber so few carriers.", "The values without an axis are for grains of all orientations side by side. In so low a symmetry the axes are the conductivity's principal ones, which are found anew at each doping and temperature. It can conduct under 5% as well along the third as it does at best, so the coefficient there is of little use, and a few carriers of the other sign can set it.", "The highest power factor is sought among the dopings of 10¹⁷ to 10²¹ per cm³ that give the coefficient the carriers' own sign, and leave the Fermi level within 0.5 eV of the gap. At 300, 600 and 900 K it is still rising at one of those limits. At 300 and 600 K its coefficient is under 100 μV/K in size, so the carriers' own conduction of heat would leave a poor thermoelectric."]}, "run_times": {"this_property": ["r²SCAN single point, 2 runs (10 atoms): 8 s (40 k-points) and 13 s (144 k-points) on 4 vCPUs (AMD EPYC).", "r²SCAN single point with band energies (10 atoms, 108 k-points, bands at 158 k-points): 12 s on 16 vCPUs (AMD EPYC).", "r²SCAN single point with band energies, 3 runs (10 atoms, 108 k-points): from 11 s (bands at 11 k-points) to 15 s (bands at 27 k-points) on 4 vCPUs (AMD EPYC), summing to 39 s.", "r²SCAN+SOC single point with band energies, 14 runs (10 atoms, 80 k-points): from 24 s (bands at 43 k-points) to 5.6 min (bands at 245 k-points) on 16 vCPUs, summing to 30 min.", "BoltzTraP2, band interpolation and Boltzmann transport, 2 runs (10 atoms, 9 bands): 1.7 min (2,136 irreducible k-points) and 1.8 min (2,469 irreducible k-points) on 16 vCPUs (AMD EPYC).", "BoltzTraP2, band interpolation and Boltzmann transport (10 atoms, 9 bands, 2,469 irreducible k-points): 71 s on 4 vCPUs (AMD EPYC).", "BoltzTraP2, band interpolation and search for valleys (10 atoms, 9 bands, 757 irreducible k-points): 17 s on 4 vCPUs (AMD EPYC).", "Together these used 9.0 vCPU-hours."]}}